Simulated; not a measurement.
{"formula": "TlPd2S3", "space_group": "R-3m", "property": "band gap", "method": {"name": "HSE06, without phonons or spin–orbit coupling, but for the values that name the coupling", "program": "dft", "known_error": "In our tests on nine compounds of Pd, Pt or Ir without moments, none an oxide, fluoride or chloride, HSE06 missed the measured gap by 0.3 eV on average, either way."}, "notes": ["The change that spin–orbit coupling makes to the gap is from HSE06 made self-consistent with it.", "Coordinates of k are in the reciprocal axes of the conventional cell."], "values": {"band_gap_eV": 1.5, "gap_type": "indirect", "valence_top_at": "zone-boundary point k = (0, 0, 1.5)", "conduction_bottom_at": "zone-boundary point k = (0, 0.5, 1)", "least_direct_gap_eV": 1.67, "least_direct_gap_at": "zone-boundary point k = (0, 0.5, 1)", "band_gap_with_spin_orbit_eV": 1.48, "least_direct_gap_with_spin_orbit_eV": 1.66}, "structure": {"cell": {"a": 7.014, "c": 18.62}, "sites": [["Tl", "6c", 0, 0, 0.2045], ["Pd", "3a", 0, 0, 0], ["Pd", "9e", 0.5, 0, 0], ["S", "18h", 0.164, 0.836, 0.6009]], "relaxed_in": "r²SCAN", "starting_structure": "a calculated one from the Alexandria database"}, "ground_state": {"method": "r²SCAN", "program": "dft", "energy_above_hull_meV_per_atom": 0, "band_gap_eV": 0.9, "band_gap_with_spin_orbit_eV": 0.87, "magnetic_order": "none"}, "run_times": {"this_property": ["HSE06 single point (12 atoms, 4×4×4 k-mesh): 13 s on 16 vCPUs (AMD EPYC).", "HSE06 single point with band energies (12 atoms, 16 k-points, bands at 1 k-point): 12 s on 16 vCPUs (Intel Xeon).", "HSE06+SOC single point with band energies (12 atoms, 16 k-points, bands at 1 k-point): 1.7 min on 16 vCPUs (Intel Xeon).", "Together these used 33 vCPU-minutes."]}}